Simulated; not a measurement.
{"formula": "Tl3NiMn2F9", "space_group": "P-3m1", "property": "magnetic ground state among collinear orders", "method": {"name": "r²SCAN+U (U = 2.4 eV on Ni and 1.7 eV on Mn)", "program": "dft", "known_error": "On oxides and halides with a U in our tests, it told rightly whether a magnet has a net moment or is an antiferromagnet in 158 of 184, missed measured ordered moments by 0.3 μB on average, and gave an order to 10 of 11 that really have none. Its competing phases and elements may have used any of our builds. Put on one zero, their energies agreed within 0.13 meV per atom in nine of ten, but about one magnetic run in fifty ended in another state."}, "notes": ["The moments are spins alone, and a site's is that within a sphere whose radius is about 0.4 of its atom's shortest bond.", "The values with spin–orbit coupling rest on a further run, with no atom moved and the spins started along c. All the others leave it out.", "In our tests on five chlorides and bromides, the gap in r²SCAN with a U was up to 1.5 eV too narrow. We have tested no fluoride, whose gap may be several eV too narrow.", "With spin–orbit coupling a gap in r²SCAN+U is usually too narrow, so it needn't be nearer the real one than the gap without."], "caution": "Some of these results are doubtful; see the notes after them.", "structure": {"cell": {"a": 5.92, "c": 7.257}, "sites": [["Tl", "1a", 0, 0, 0], ["Tl", "2d", "1/3", "2/3", 0.3356], ["Ni", "1b", 0, 0, 0.5], ["Mn", "2d", "1/3", "2/3", 0.8278], ["F", "3e", 0.5, 0, 0], ["F", "6i", 0.1624, 0.8376, 0.6607]], "relaxed_in": "r²SCAN+U (U = 2.4 eV on Ni and 1.7 eV on Mn)", "starting_structure": "a calculated one from the Alexandria database"}, "values": {"magnetic_order": "antiferromagnetic", "kind_of_order_is_decided_in_this_method": true, "net_moment_μB_per_formula_unit": 0.0, "site_moments_μB": {"Ni": [1.74, -1.74], "Mn": [4.25, -4.25]}, "with_spin_orbit": {"sizes_of_spin_moments_μB": {"Ni": 1.74, "Mn": 4.25}}, "without_it_on_the_same_k_points": {"sizes_of_spin_moments_μB": {"Ni": 1.74, "Mn": 4.25}}, "list_of_orders": [{"order": "the ground state's order (spins opposed in all of the Mn–Ni pairs at 4.17 Å and all of the Mn–Mn pairs at 4.24 Å)", "energy_meV_per_magnetic_atom": -41}, {"order": "Mn opposed to Ni (spins opposed in all of the Mn–Ni pairs at 4.17 Å and none of the Mn–Mn pairs at 4.24 Å)", "energy_meV_per_magnetic_atom": -33}, {"order": "spins opposed in 2/3 of the Mn–Ni pairs at 4.17 Å and 2/3 of the Mn–Mn pairs at 4.24 Å", "energy_meV_per_magnetic_atom": -28}, {"order": "parallel spins", "energy_meV_per_magnetic_atom": 0}]}, "ground_state": {"method": "r²SCAN+U", "program": "dft", "energy_above_hull_meV_per_atom": 0}, "notes_on_the_results": {"notes": ["By their coarse meshes of k-points, the list's energies can be several meV off.", "Spins are opposed in all of the Mn–Ni pairs at 4.16 Å and in all of the Mn–Mn pairs at 4.23 Å. The spins form alternating (001) layers, 2.5 Å apart. The pairs that F bridges at over 140° are Mn–F–Ni at 4.16 Å (180°), all opposed; and Mn–F–Mn at 4.23 Å (180°), all opposed.", "This is the lowest state found from ten collinear starts. The list's distances and energies, per Ni or Mn atom, are from rougher runs with fewer k-points, on the structure relaxed from parallel spins. With the two compared states relaxed and with the full k-points, this state lies 41 meV per Ni or Mn atom below parallel spins. The list leaves out further states, from −25 up.", "The ground state's band edges weren't searched for again with spin–orbit coupling, so its gap with that may be too wide."]}}